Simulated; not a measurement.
{"formula": "Bi4(P2Se6)3", "space_group": "P-1", "property": "point defect", "of": {"defect": "Cl on Se's site", "site": ["Se", "2i", 0.1725, 0.7771, 0.3009]}, "method": {"name": "HSE06 supercell at one k-point, with the atoms held where r²SCAN+rVV10 left them after a search in PBEsol, and corrected for its size", "program": "VASP 6.6.1, with our DFT code for the band gap and the permittivities, and pydefect 0.10.1 for the correction", "known_error": "Twenty donors' levels were 0.13 eV from measured ones on average, but the eight deeper than 0.1 eV were 0.3 off and the worst 1.2."}, "notes": ["Only the nearest neighbours are listed, so longer bonds may be left out.", "The remaining notes are on the crystal's structure and ground state.", "Without spin–orbit coupling, the gap in r²SCAN+rVV10 of a compound of Pb, Bi or Po can be far wider than the real one, as it is in PbTe and Bi₂Te₃.", "With spin–orbit coupling a gap in r²SCAN+rVV10 is usually too narrow, so it needn't be nearer the real one than the gap without."], "caution": "Some of these results are doubtful; see the notes after them.", "values": {"host_band_gap_eV": 2.04, "stable_charges": [1, -1], "transition_levels": [{"charges": "+1/-1", "above_valence_band_eV": 1.53, "below_conduction_band_eV": 0.52}]}, "structure": {"cell": {"a": 6.796, "b": 12.261, "c": 17.899, "alpha": 93.81, "beta": 90.43, "gamma": 91.58}, "sites": [["Bi", "2i", 0.0211, 0.1001, 0.1128], ["Bi", "2i", 0.0664, 0.4673, 0.8108], ["Bi", "2i", 0.4317, 0.9721, 0.3103], ["Bi", "2i", 0.4704, 0.6053, 0.6158], ["P", "2i", 0.0525, 0.1647, 0.7716], ["P", "2i", 0.0611, 0.4894, 0.4423], ["P", "2i", 0.0732, 0.8248, 0.113], ["P", "2i", 0.4278, 0.4131, 0.1512], ["P", "2i", 0.4308, 0.0792, 0.4872], ["P", "2i", 0.4523, 0.7468, 0.8197], ["Se", "2i", 0.1168, 0.9888, 0.7494], ["Se", "2i", 0.1203, 0.3179, 0.4193], ["Se", "2i", 0.1432, 0.6553, 0.0835], ["Se", "2i", 0.155, 0.3782, 0.0861], ["Se", "2i", 0.1593, 0.4362, 0.6271], ["Se", "2i", 0.1725, 0.7771, 0.3009], ["Se", "2i", 0.1651, 0.0294, 0.4216], ["Se", "2i", 0.1677, 0.1043, 0.9519], ["Se", "2i", 0.1986, 0.7008, 0.7463], ["Se", "2i", 0.3009, 0.1887, 0.244], ["Se", "2i", 0.3144, 0.2706, 0.779], ["Se", "2i", 0.3273, 0.9396, 0.114], ["Se", "2i", 0.3344, 0.5949, 0.446], ["Se", "2i", 0.3514, 0.8501, 0.5869], ["Se", "2i", 0.3552, 0.5102, 0.9203], ["Se", "2i", 0.3643, 0.1668, 0.5938], ["Se", "2i", 0.3753, 0.5095, 0.258], ["Se", "2i", 0.3886, 0.8322, 0.9267]], "relaxed_in": "r²SCAN+rVV10", "starting_structure": "a measured one from the Crystallography Open Database"}, "ground_state": {"method": "r²SCAN+rVV10", "program": "our DFT code", "energy_above_hull_meV_per_atom": 0, "magnetic_order": "none"}, "notes_on_the_results": {"notes": ["Charges from +1 to −1 were calculated, in a supercell of 112 atoms whose images lie 13.6 Å apart. There, at one mean-value k-point, away from Γ, VASP relaxed twelve defect structures with PBEsol, and then, with r²SCAN+rVV10, the best at each charge that the defect held. A relaxation stops, often at its first step in the second functional, once it is predicted to gain under 4 meV more in the first or 8 meV in the second, and that gain is counted. One that runs out of steps may have up to 50 meV left. The size correction (after Kumagai and Oba) uses a static permittivity of 22 to 40 by axis. Of three sites it is on the one that is lowest at a charge of +1, by 0.12 and 0.13 eV in PBEsol. Its other charges were started only there, and on another site its levels may differ. Of the 18 sites that Se has, only three were calculated.", "VASP then ran HSE06 on four of the defect's structures and on the perfect cell, with the atoms held. Those are the states that were stable in r²SCAN or might become so, and the hybrid hasn't tested any other charge. The valence-band top is the perfect cell's highest level, moved by r²SCAN's step from its k-point to the true top, and the gap of 2.0 eV is HSE06's by our DFT code. These values leave out spin–orbit coupling, which narrows the ground state's gap by 0.39 eV.", "As the Fermi level rises through the gap, the defect's charge goes from +1 to −1. (+1/−1) lies 1.53 eV above the valence-band top and 0.52 eV below the conduction-band bottom. It takes more than one electron at once (negative U), and there the charge 0 lies 0.43 eV higher.", "Counting from the valence-band top, the study from r²SCAN+rVV10's energies, in the same gap, has (+1/−1) at 1.45 eV.", "At a charge of +1, it has 1 P at 2.07 Å, where Se had 1 P at 2.16 Å. At a charge of −1, it has 1 Bi at 2.62 Å, 1 P at 2.97 Å and 1 Se at 3.08 Å, where Se had 1 P at 2.16 Å, and lies 0.8 Å off the site.", "Another form of this crystal is 1 meV per atom lower, so this one may be unstable to a distortion that this supercell can't hold.", "The remaining notes are on the crystal's structure and ground state.", "The ground state's band edges weren't searched for again with spin–orbit coupling, so its gap with that may be too wide."]}, "run_times": {"this_property": ["Our DFT code, r²SCAN single point, 2 runs (56 atoms): 22 s (6 k-points) and 65 s (30 k-points) on 16 vCPUs (AMD EPYC).", "Our DFT code, r²SCAN single point with band energies, 4 runs (56 atoms): from 45 s (18 k-points, bands at 4 k-points) to 2.5 min (6 k-points, bands at 70 k-points) on 16 vCPUs (AMD EPYC), summing to 6.3 min.", "Our DFT code, HSE06 single point with band energies (56 atoms, 4 k-points, bands at 3 k-points): 31 min on 32 vCPUs (AMD EPYC).", "Our DFT code, r²SCAN DFPT Γ-point phonons, permittivity and Born charges with their ground state (56 atoms, 12 k-points, further k-points of its own for the field's response): 33 min on 16 vCPUs (AMD EPYC).", "pydefect, finite-size charge corrections, 24 runs: 2 to 5 s each on 4 vCPUs, summing to 66 s.", "Its runs, timed or not, include those on the perfect crystal, and the semilocal search for the defect's structures."]}}